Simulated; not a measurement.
{"material": "amorphous Hf₀.₇Pr₀.₃O₁.₃₅N₀.₃₄ on GaN", "family": "amorphous insulators on GaN and silicon carbide", "design": {"channel": "GaN", "host": "Hf", "guest": "Pr", "share": 0.3, "nitrogen": 0.2}, "what": "one periodic stack of amorphous Hf₀.₇Pr₀.₃O₁.₃₅N₀.₃₄ and GaN(0001), with two interfaces", "formula": "Ga120Hf28Pr12H18N136O59", "method": "Quenched from the melt with the learned potential PET-MAD, and partly relaxed in r²SCAN (our DFT code) with the channel's inner planes held. The barriers use this stack's line-up, HSE06 edges for the channel, and dielectric-dependent PBE0 edges for the vibrating glass. The channel is two mirrored halves, whose backs are capped with hydrogen and face each other across a gap.", "check_against_measurements": {"summary": "Barriers for holes were compared with 18 photoemission values from three groups, mostly of simple oxides on GaN. A change of insulator within one group's values was 0.63 eV off, against 1.03 eV for predicting no change, but among the metal oxides alone it was hardly better than predicting no change. Barriers for electrons failed the same check (1.6 eV off, no better than no change), and oxynitrides, the interface's own dipole and the other properties are unchecked.", "properties": {"barrier for holes": {"bar": "missed, with an error in a change of 0.63 eV, where 0.5 was allowed and predicting no change gives 1.03", "least_change_taken_as_resolved": "0.65 eV"}}, "failed": {"barrier for electrons": "an error in a change of 1.63 eV, against a bar of 0.50 and 1.60 for predicting no change"}}, "known_limit": "Against 12 measured cases on GaN and SiC, ten of this method's conduction edges were within about 0.8 eV, as often high as low. MgO's was about 3 eV too low, and that of an oxide of Al and Ti 1.5 eV too high. So a change in the barrier for electrons between insulators was no better than predicting none. Where our DFT code holds a lanthanide's 4f shell in the core, it uses pslibrary's PAW files with an added f projector. That projector was set by agreement with VASP, so a repeat in VASP isn't wholly independent.", "caveats": ["The learned potential treated Pr as La. DFT has Pr with its 4f shell in the core, so the edges leave out any 4f levels.", "By our own rule, a cell is partly crystallised if its cations' strongest Bragg peak is over half a perfect crystal's. Glassy ones have 0.15 to 0.4 of it, and some lie between.", "The hybrid's gaps of these glasses can miss those of real films by about 2 eV either way. Silica's is 9.9 eV against a measured 8.9 (Afanas'ev and Stesmans, 2000), and MgO's barriers on GaN are 2.3 eV for holes and 0.1 for electrons, against a measured 1.2 and 2.8 (Supardan and colleagues, 2019)."], "against_photoemission": "This very pair wasn't compared. In the check's HfO₂ on GaN, the barrier for holes is 0.31 eV above the median of 2 series of measurements (whose values span 1.3 eV). Nitrogen moves the valence edge, and this design may miss by another amount.", "quench_ps": 13.8, "partly_crystallised": false, "strongest_bragg_peak_of_the_cations": 0.301, "barriers_ev": {"electrons": 1.434, "holes": -0.205}, "r2scan_gap_at_one_k_point_ev": 1.404, "largest_force_left_ev_angstrom": 0.41, "structure_from_learned_potential": {"lattice_angstrom": [[9.567, 5.524, 0.0], [-9.567, 5.524, 0.0], [0.0, 0.0, 46.651]], "sites_fractional": [["Ga", 0.9969, 0.5077, 0.6001], ["Ga", 0.1613, 0.8282, 0.6006], ["Ga", 0.9942, 0.9926, 0.6031], ["Ga", 0.1626, 0.3288, 0.6022], ["Ga", 0.3322, 0.6651, 0.6], ["Ga", 0.3309, 0.1686, 0.602], ["Ga", 0.4945, 0.4989, 0.6064], ["Ga", 0.6619, 0.8329, 0.6039], ["Ga", 0.4946, 0.9931, 0.6003], ["Ga", 0.6723, 0.3264, 0.6044], ["Ga", 0.8314, 0.6581, 0.5932], ["Ga", 0.8309, 0.1643, 0.5943], ["N", 0.1669, 0.6665, 0.5865], ["N", 0.3311, 0.0005, 0.5878], ["N", 0.1606, 0.1613, 0.5885], ["N", 0.3291, 0.4949, 0.5878], ["N", 0.4986, 0.8309, 0.5867], ["N", 0.505, 0.3339, 0.5909], ["N", 0.6642, 0.6642, 0.5894], ["N", 0.8305, 0.9969, 0.5876], ["N", 0.6616, 0.1603, 0.5873], ["N", 0.8234, 0.4886, 0.5851], ["N", 0.9955, 0.8296, 0.5866], ["N", 0.9971, 0.3359, 0.5887], ["Ga", 0.1676, 0.6675, 0.5452], ["Ga", 0.3332, 0.0007, 0.5459], ["Ga", 0.1662, 0.1661, 0.5463], ["Ga", 0.3334, 0.4994, 0.5462], ["Ga", 0.4999, 0.833, 0.5454], ["Ga", 0.5015, 0.3343, 0.5476], ["Ga", 0.6635, 0.6659, 0.546], ["Ga", 0.8328, 0.9974, 0.5453], ["Ga", 0.6643, 0.1662, 0.5449], ["Ga", 0.8317, 0.4967, 0.5439], ["Ga", 0.0013, 0.8348, 0.5447], ["Ga", 0.0018, 0.3353, 0.5453], ["N", 0.0, 0.5, 0.532], ["N", 0.1667, 0.8333, 0.532], ["N", 0.0, 0.0, 0.532], ["N", 0.1667, 0.3333, 0.532], ["N", 0.3333, 0.6667, 0.532], ["N", 0.3333, 0.1667, 0.532], ["N", 0.5, 0.5, 0.532], ["N", 0.6667, 0.8333, 0.532], ["N", 0.5, 0.0, 0.532], ["N", 0.6667, 0.3333, 0.532], ["N", 0.8333, 0.6667, 0.532], ["N", 0.8333, 0.1667, 0.532], ["Ga", 0.0, 0.5, 0.4901], ["Ga", 0.1667, 0.8333, 0.4901], ["Ga", 0.0, 0.0, 0.4901], ["Ga", 0.1667, 0.3333, 0.4901], ["Ga", 0.3333, 0.6667, 0.4901], ["Ga", 0.3333, 0.1667, 0.4901], ["Ga", 0.5, 0.5, 0.4901], ["Ga", 0.6667, 0.8333, 0.4901], ["Ga", 0.5, 0.0, 0.4901], ["Ga", 0.6667, 0.3333, 0.4901], ["Ga", 0.8333, 0.6667, 0.4901], ["Ga", 0.8333, 0.1667, 0.4901], ["N", 0.1667, 0.6667, 0.4764], ["N", 0.3333, 1.0, 0.4764], ["N", 0.1667, 0.1667, 0.4764], ["N", 0.3333, 0.5, 0.4764], ["N", 0.5, 0.8333, 0.4764], ["N", 0.5, 0.3333, 0.4764], ["N", 0.6667, 0.6667, 0.4764], ["N", 0.8333, 1.0, 0.4764], ["N", 0.6667, 0.1667, 0.4764], ["N", 0.8333, 0.5, 0.4764], ["N", 0.0, 0.8333, 0.4764], ["N", 1.0, 0.3333, 0.4764], ["Ga", 0.1667, 0.6667, 0.4344], ["Ga", 0.3333, 1.0, 0.4344], ["Ga", 0.1667, 0.1667, 0.4344], ["Ga", 0.3333, 0.5, 0.4344], ["Ga", 0.5, 0.8333, 0.4344], ["Ga", 0.5, 0.3333, 0.4344], ["Ga", 0.6667, 0.6667, 0.4344], ["Ga", 0.8333, 1.0, 0.4344], ["Ga", 0.6667, 0.1667, 0.4344], ["Ga", 0.8333, 0.5, 0.4344], ["Ga", 0.0, 0.8333, 0.4344], ["Ga", 1.0, 0.3333, 0.4344], ["N", 0.0, 0.5, 0.4207], ["N", 0.1667, 0.8333, 0.4207], ["N", 0.0, 0.0, 0.4207], ["N", 0.1667, 0.3333, 0.4207], ["N", 0.3333, 0.6667, 0.4207], ["N", 0.3333, 0.1667, 0.4207], ["N", 0.5, 0.5, 0.4207], ["N", 0.6667, 0.8333, 0.4207], ["N", 0.5, 0.0, 0.4207], ["N", 0.6667, 0.3333, 0.4207], ["N", 0.8333, 0.6667, 0.4207], ["N", 0.8333, 0.1667, 0.4207], ["Ga", 0.0, 0.5, 0.3787], ["Ga", 0.1667, 0.8333, 0.3787], ["Ga", 0.0, 0.0, 0.3787], ["Ga", 0.1667, 0.3333, 0.3787], ["Ga", 0.3333, 0.6667, 0.3787], ["Ga", 0.3333, 0.1667, 0.3787], ["Ga", 0.5, 0.5, 0.3787], ["Ga", 0.6667, 0.8333, 0.3787], ["Ga", 0.5, 0.0, 0.3787], ["Ga", 0.6667, 0.3333, 0.3787], ["Ga", 0.8333, 0.6667, 0.3787], ["Ga", 0.8333, 0.1667, 0.3787], ["N", 0.1667, 0.6667, 0.365], ["N", 0.3333, 1.0, 0.365], ["N", 0.1667, 0.1667, 0.365], ["N", 0.3333, 0.5, 0.365], ["N", 0.5, 0.8333, 0.365], ["N", 0.5, 0.3333, 0.365], ["N", 0.6667, 0.6667, 0.365], ["N", 0.8333, 1.0, 0.365], ["N", 0.6667, 0.1667, 0.365], ["N", 0.8333, 0.5, 0.365], ["N", 0.0, 0.8333, 0.365], ["N", 1.0, 0.3333, 0.365], ["H", 0.3333, 1.0, 0.3432], ["H", 0.1667, 0.1667, 0.3432], ["H", 0.3333, 0.5, 0.3432], ["H", 0.5, 0.8333, 0.3432], ["H", 0.6667, 0.6667, 0.3432], ["H", 0.6667, 0.1667, 0.3432], ["H", 0.8333, 0.5, 0.3432], ["H", 0.0, 0.8333, 0.3432], ["H", 1.0, 0.3333, 0.3432], ["Ga", 0.0023, 0.5033, 0.0081], ["Ga", 0.1708, 0.8413, 0.9968], ["Ga", 0.0008, 0.0077, 0.9976], ["Ga", 0.1729, 0.3409, 0.0011], ["Ga", 0.3379, 0.6696, 0.9986], ["Ga", 0.3367, 0.1719, 0.9997], ["Ga", 0.4985, 0.5004, 0.0014], ["Ga", 0.6667, 0.8353, 0.9994], ["Ga", 0.5057, 0.0066, 0.9987], ["Ga", 0.6718, 0.3367, 0.0029], ["Ga", 0.8312, 0.6702, 0.9968], ["Ga", 0.8356, 0.1684, 0.0029], ["N", 0.1708, 0.6729, 0.0122], ["N", 0.3366, 0.0024, 0.0127], ["N", 0.1677, 0.1712, 0.0135], ["N", 0.3348, 0.5062, 0.015], ["N", 0.5005, 0.8372, 0.0127], ["N", 0.5033, 0.3344, 0.0148], ["N", 0.6685, 0.6688, 0.0135], ["N", 0.8341, 0.0007, 0.0143], ["N", 0.6689, 0.1689, 0.015], ["N", 0.8376, 0.5094, 0.0144], ["N", 0.0005, 0.8369, 0.0114], ["N", 0.0039, 0.3373, 0.0153], ["Ga", 0.1701, 0.6704, 0.0558], ["Ga", 0.334, 0.0005, 0.0548], ["Ga", 0.1664, 0.1665, 0.0553], ["Ga", 0.3336, 0.5011, 0.0561], ["Ga", 0.5007, 0.8344, 0.055], ["Ga", 0.4993, 0.3329, 0.0561], ["Ga", 0.6674, 0.6672, 0.0553], ["Ga", 0.8337, 0.9988, 0.0557], ["Ga", 0.666, 0.166, 0.0563], ["Ga", 0.8323, 0.502, 0.0568], ["Ga", 0.0, 0.8338, 0.0541], ["Ga", 0.0006, 0.3322, 0.0572], ["N", 0.0, 0.5, 0.0694], ["N", 0.1667, 0.8333, 0.0694], ["N", 0.0, 0.0, 0.0694], ["N", 0.1667, 0.3333, 0.0694], ["N", 0.3333, 0.6667, 0.0694], ["N", 0.3333, 0.1667, 0.0694], ["N", 0.5, 0.5, 0.0694], ["N", 0.6667, 0.8333, 0.0694], ["N", 0.5, 0.0, 0.0694], ["N", 0.6667, 0.3333, 0.0694], ["N", 0.8333, 0.6667, 0.0694], ["N", 0.8333, 0.1667, 0.0694], ["Ga", 0.0, 0.5, 0.1113], ["Ga", 0.1667, 0.8333, 0.1113], ["Ga", 0.0, 0.0, 0.1113], ["Ga", 0.1667, 0.3333, 0.1113], ["Ga", 0.3333, 0.6667, 0.1113], ["Ga", 0.3333, 0.1667, 0.1113], ["Ga", 0.5, 0.5, 0.1113], ["Ga", 0.6667, 0.8333, 0.1113], ["Ga", 0.5, 0.0, 0.1113], ["Ga", 0.6667, 0.3333, 0.1113], ["Ga", 0.8333, 0.6667, 0.1113], ["Ga", 0.8333, 0.1667, 0.1113], ["N", 0.1667, 0.6667, 0.1251], ["N", 0.3333, 1.0, 0.1251], ["N", 0.1667, 0.1667, 0.1251], ["N", 0.3333, 0.5, 0.1251], ["N", 0.5, 0.8333, 0.1251], ["N", 0.5, 0.3333, 0.1251], ["N", 0.6667, 0.6667, 0.1251], ["N", 0.8333, 1.0, 0.1251], ["N", 0.6667, 0.1667, 0.1251], ["N", 0.8333, 0.5, 0.1251], ["N", 0.0, 0.8333, 0.1251], ["N", 1.0, 0.3333, 0.1251], ["Ga", 0.1667, 0.6667, 0.167], ["Ga", 0.3333, 1.0, 0.167], ["Ga", 0.1667, 0.1667, 0.167], ["Ga", 0.3333, 0.5, 0.167], ["Ga", 0.5, 0.8333, 0.167], ["Ga", 0.5, 0.3333, 0.167], ["Ga", 0.6667, 0.6667, 0.167], ["Ga", 0.8333, 1.0, 0.167], ["Ga", 0.6667, 0.1667, 0.167], ["Ga", 0.8333, 0.5, 0.167], ["Ga", 0.0, 0.8333, 0.167], ["Ga", 1.0, 0.3333, 0.167], ["N", 0.0, 0.5, 0.1807], ["N", 0.1667, 0.8333, 0.1807], ["N", 0.0, 0.0, 0.1807], ["N", 0.1667, 0.3333, 0.1807], ["N", 0.3333, 0.6667, 0.1807], ["N", 0.3333, 0.1667, 0.1807], ["N", 0.5, 0.5, 0.1807], ["N", 0.6667, 0.8333, 0.1807], ["N", 0.5, 0.0, 0.1807], ["N", 0.6667, 0.3333, 0.1807], ["N", 0.8333, 0.6667, 0.1807], ["N", 0.8333, 0.1667, 0.1807], ["Ga", 0.0, 0.5, 0.2227], ["Ga", 0.1667, 0.8333, 0.2227], ["Ga", 0.0, 0.0, 0.2227], ["Ga", 0.1667, 0.3333, 0.2227], ["Ga", 0.3333, 0.6667, 0.2227], ["Ga", 0.3333, 0.1667, 0.2227], ["Ga", 0.5, 0.5, 0.2227], ["Ga", 0.6667, 0.8333, 0.2227], ["Ga", 0.5, 0.0, 0.2227], ["Ga", 0.6667, 0.3333, 0.2227], ["Ga", 0.8333, 0.6667, 0.2227], ["Ga", 0.8333, 0.1667, 0.2227], ["N", 0.1667, 0.6667, 0.2364], ["N", 0.3333, 1.0, 0.2364], ["N", 0.1667, 0.1667, 0.2364], ["N", 0.3333, 0.5, 0.2364], ["N", 0.5, 0.8333, 0.2364], ["N", 0.5, 0.3333, 0.2364], ["N", 0.6667, 0.6667, 0.2364], ["N", 0.8333, 1.0, 0.2364], ["N", 0.6667, 0.1667, 0.2364], ["N", 0.8333, 0.5, 0.2364], ["N", 0.0, 0.8333, 0.2364], ["N", 1.0, 0.3333, 0.2364], ["H", 0.3333, 1.0, 0.2583], ["H", 0.1667, 0.1667, 0.2583], ["H", 0.3333, 0.5, 0.2583], ["H", 0.5, 0.8333, 0.2583], ["H", 0.6667, 0.6667, 0.2583], ["H", 0.6667, 0.1667, 0.2583], ["H", 0.8333, 0.5, 0.2583], ["H", 0.0, 0.8333, 0.2583], ["H", 1.0, 0.3333, 0.2583], ["O", 0.3336, 0.6752, 0.6396], ["N", 0.2165, 0.824, 0.7409], ["O", 0.033, 0.274, 0.7795], ["O", 0.9674, 0.5771, 0.6332], ["O", 0.2598, 0.4316, 0.8518], ["N", 0.0817, 0.6368, 0.9016], ["Pr", 0.7744, 0.7392, 0.6637], ["Hf", 0.6994, 0.199, 0.9378], ["N", 0.9877, 0.1646, 0.7221], ["Hf", 0.6809, 0.1703, 0.6766], ["O", 0.3801, 0.6587, 0.6957], ["N", 0.8132, 0.6555, 0.9531], ["Hf", 0.0185, 0.2236, 0.936], ["O", 0.4545, 0.0704, 0.7582], ["N", 0.176, 0.8446, 0.9556], ["N", 0.4117, 0.5396, 0.7748], ["O", 0.0015, 0.845, 0.9108], ["Hf", 0.8287, 0.8557, 0.9375], ["O", 0.161, 0.8599, 0.6385], ["Hf", 0.0461, 0.8341, 0.7201], ["Pr", 0.4899, 0.3573, 0.679], ["O", 0.1496, 0.067, 0.8476], ["O", 0.7877, 0.3625, 0.7634], ["Hf", 0.4551, 0.5718, 0.7281], ["Pr", 0.4979, 0.5443, 0.8633], ["Hf", 0.1625, 0.2315, 0.8704], ["O", 0.3441, 0.6658, 0.9583], ["Pr", 0.8622, 0.0829, 0.809], ["O", 0.314, 0.402, 0.6993], ["N", 0.9957, 0.0245, 0.9565], ["Hf", 0.8668, 0.7732, 0.7921], ["O", 0.3213, 0.1608, 0.9609], ["O", 0.9645, 0.1656, 0.857], ["O", 0.9087, 0.7319, 0.7532], ["O", 0.5268, 0.5155, 0.9086], ["O", 0.4355, 0.0577, 0.847], ["O", 0.7686, 0.2292, 0.815], ["N", 0.8273, 0.3192, 0.7019], ["O", 0.5206, 0.9505, 0.7981], ["Pr", 0.1499, 0.1738, 0.7554], ["Pr", 0.8191, 0.4541, 0.8289], ["Hf", 0.6449, 0.1818, 0.7811], ["N", 0.0042, 0.6607, 0.6999], ["O", 0.6733, 0.8354, 0.9602], ["O", 0.4849, 0.9893, 0.6411], ["Pr", 0.3876, 0.8548, 0.9246], ["O", 0.511, 0.7791, 0.7454], ["Hf", 0.7864, 0.0776, 0.8833], ["O", 0.4905, 0.7133, 0.8324], ["O", 0.3806, 0.6475, 0.8998], ["O", 0.6584, 0.3678, 0.8619], ["O", 0.9889, 0.9846, 0.7814], ["O", 0.2987, 0.2732, 0.798], ["Hf", 0.2888, 0.4951, 0.6628], ["Hf", 0.333, 0.1473, 0.8241], ["O", 0.2958, 0.7734, 0.863], ["O", 0.3009, 0.7128, 0.7963], ["Hf", 0.3159, 0.8829, 0.7789], ["Hf", 0.5065, 0.1968, 0.8816], ["O", 0.7821, 0.9183, 0.9017], ["Hf", 0.4738, 0.8893, 0.8404], ["O", 0.7358, 0.3023, 0.6413], ["O", 0.9143, 0.8897, 0.7007], ["O", 0.9602, 0.9653, 0.6414], ["N", 0.5136, 0.4102, 0.7387], ["O", 0.8532, 0.1938, 0.9642], ["O", 0.6421, 0.6752, 0.7107], ["Hf", 0.5019, 0.4172, 0.7809], ["O", 0.3813, 0.2753, 0.8631], ["Pr", 0.7532, 0.928, 0.7302], ["O", 0.9371, 0.7291, 0.8278], ["Pr", 0.7615, 0.5076, 0.7309], ["O", 0.0581, 0.5088, 0.842], ["N", 0.469, 0.5034, 0.6457], ["O", 0.1107, 0.5096, 0.6781], ["Pr", 0.1879, 0.4709, 0.8049], ["N", 0.5043, 0.1535, 0.6891], ["O", 0.1703, 0.3692, 0.9613], ["Hf", 0.5081, 0.7402, 0.7874], ["O", 0.7588, 0.1089, 0.7599], ["O", 0.591, 0.2922, 0.9185], ["O", 0.2344, 0.9583, 0.805], ["O", 0.1443, 0.3204, 0.6418], ["O", 0.3276, 0.1723, 0.6424], ["Hf", 0.1806, 0.56, 0.8784], ["N", 0.8699, 0.2358, 0.9117], ["Hf", 0.3491, 0.5135, 0.9353], ["Pr", 0.0716, 0.1247, 0.6769], ["O", 0.72, 0.8331, 0.7899], ["O", 0.6742, 0.9847, 0.8478], ["O", 0.3324, 0.8597, 0.6883], ["O", 0.6971, 0.5635, 0.7946], ["O", 0.1074, 0.4958, 0.7399], ["Hf", 0.3137, 0.9994, 0.6595], ["O", 0.5934, 0.0672, 0.8984], ["O", 0.1735, 0.3925, 0.9059], ["O", 0.6412, 0.9824, 0.6926], ["O", 0.5402, 0.0297, 0.9587], ["N", 0.6482, 0.8333, 0.6433], ["Hf", 0.9303, 0.2971, 0.7388], ["O", 0.1224, 0.1443, 0.909], ["N", 0.4744, 0.475, 0.9624], ["O", 0.3121, 0.0252, 0.9028], ["N", 0.214, 0.0299, 0.7022], ["Hf", 0.0089, 0.699, 0.9337], ["Hf", 0.9149, 0.4901, 0.6709], ["Hf", 0.3755, 0.0106, 0.7188], ["O", 0.5305, 0.2628, 0.8021], ["Hf", 0.1848, 0.6496, 0.7113], ["O", 0.7073, 0.3565, 0.964], ["Pr", 0.1168, 0.8398, 0.8638], ["Hf", 0.623, 0.4686, 0.9408], ["O", 0.7375, 0.5102, 0.6788], ["Hf", 0.1862, 0.0294, 0.9347], ["Hf", 0.4921, 0.827, 0.6655]]}, "structure_after_r2scan": {"lattice_angstrom": [[9.567, 5.524, 0.0], [-9.567, 5.524, 0.0], [0.0, 0.0, 46.651]], "sites_fractional": [["Ga", 0.9902, 0.5085, 0.5999], ["Ga", 0.1602, 0.8312, 0.6012], ["Ga", 0.9933, 0.9908, 0.6033], ["Ga", 0.1617, 0.3302, 0.6036], ["Ga", 0.332, 0.6655, 0.6014], ["Ga", 0.3296, 0.1709, 0.6028], ["Ga", 0.4924, 0.4992, 0.6077], ["Ga", 0.6632, 0.829, 0.6051], ["Ga", 0.4975, 0.9923, 0.599], ["Ga", 0.6726, 0.3265, 0.6041], ["Ga", 0.8376, 0.6549, 0.5996], ["Ga", 0.8309, 0.1651, 0.5957], ["N", 0.1632, 0.6655, 0.588], ["N", 0.3329, 0.0026, 0.5882], ["N", 0.16, 0.1631, 0.5889], ["N", 0.3274, 0.4957, 0.5883], ["N", 0.4989, 0.8282, 0.5869], ["N", 0.504, 0.3339, 0.5912], ["N", 0.6674, 0.6615, 0.5906], ["N", 0.8299, 0.9974, 0.5881], ["N", 0.6624, 0.1607, 0.587], ["N", 0.8224, 0.486, 0.5845], ["N", 0.9954, 0.8291, 0.5867], ["N", 0.9967, 0.3379, 0.5893], ["Ga", 0.1672, 0.6672, 0.5459], ["Ga", 0.3331, 0.0011, 0.5462], ["Ga", 0.1658, 0.1661, 0.5468], ["Ga", 0.3332, 0.4994, 0.5468], ["Ga", 0.5004, 0.8322, 0.5457], ["Ga", 0.5015, 0.3347, 0.5479], ["Ga", 0.6659, 0.6652, 0.5477], ["Ga", 0.8327, 0.9975, 0.5459], ["Ga", 0.6651, 0.1669, 0.545], ["Ga", 0.8314, 0.4981, 0.5442], ["Ga", 0.9996, 0.8334, 0.5455], ["Ga", 0.0017, 0.3356, 0.5458], ["N", 0.0, 0.5, 0.532], ["N", 0.1667, 0.8333, 0.532], ["N", 0.0, 0.0, 0.532], ["N", 0.1667, 0.3333, 0.532], ["N", 0.3333, 0.6667, 0.532], ["N", 0.3333, 0.1667, 0.532], ["N", 0.5, 0.5, 0.532], ["N", 0.6667, 0.8333, 0.532], ["N", 0.5, 0.0, 0.532], ["N", 0.6667, 0.3333, 0.532], ["N", 0.8333, 0.6667, 0.532], ["N", 0.8333, 0.1667, 0.532], ["Ga", 0.0, 0.5, 0.4901], ["Ga", 0.1667, 0.8333, 0.4901], ["Ga", 0.0, 0.0, 0.4901], ["Ga", 0.1667, 0.3333, 0.4901], ["Ga", 0.3333, 0.6667, 0.4901], ["Ga", 0.3333, 0.1667, 0.4901], ["Ga", 0.5, 0.5, 0.4901], ["Ga", 0.6667, 0.8333, 0.4901], ["Ga", 0.5, 0.0, 0.4901], ["Ga", 0.6667, 0.3333, 0.4901], ["Ga", 0.8333, 0.6667, 0.4901], ["Ga", 0.8333, 0.1667, 0.4901], ["N", 0.1667, 0.6667, 0.4764], ["N", 0.3333, 1.0, 0.4764], ["N", 0.1667, 0.1667, 0.4764], ["N", 0.3333, 0.5, 0.4764], ["N", 0.5, 0.8333, 0.4764], ["N", 0.5, 0.3333, 0.4764], ["N", 0.6667, 0.6667, 0.4764], ["N", 0.8333, 1.0, 0.4764], ["N", 0.6667, 0.1667, 0.4764], ["N", 0.8333, 0.5, 0.4764], ["N", 0.0, 0.8333, 0.4764], ["N", 1.0, 0.3333, 0.4764], ["Ga", 0.1667, 0.6667, 0.4344], ["Ga", 0.3333, 1.0, 0.4344], ["Ga", 0.1667, 0.1667, 0.4344], ["Ga", 0.3333, 0.5, 0.4344], ["Ga", 0.5, 0.8333, 0.4344], ["Ga", 0.5, 0.3333, 0.4344], ["Ga", 0.6667, 0.6667, 0.4344], ["Ga", 0.8333, 1.0, 0.4344], ["Ga", 0.6667, 0.1667, 0.4344], ["Ga", 0.8333, 0.5, 0.4344], ["Ga", 0.0, 0.8333, 0.4344], ["Ga", 1.0, 0.3333, 0.4344], ["N", 0.0, 0.5, 0.4207], ["N", 0.1667, 0.8333, 0.4207], ["N", 0.0, 0.0, 0.4207], ["N", 0.1667, 0.3333, 0.4207], ["N", 0.3333, 0.6667, 0.4207], ["N", 0.3333, 0.1667, 0.4207], ["N", 0.5, 0.5, 0.4207], ["N", 0.6667, 0.8333, 0.4207], ["N", 0.5, 0.0, 0.4207], ["N", 0.6667, 0.3333, 0.4207], ["N", 0.8333, 0.6667, 0.4207], ["N", 0.8333, 0.1667, 0.4207], ["Ga", 0.0, 0.5, 0.3787], ["Ga", 0.1667, 0.8333, 0.3787], ["Ga", 0.0, 0.0, 0.3787], ["Ga", 0.1667, 0.3333, 0.3787], ["Ga", 0.3333, 0.6667, 0.3787], ["Ga", 0.3333, 0.1667, 0.3787], ["Ga", 0.5, 0.5, 0.3787], ["Ga", 0.6667, 0.8333, 0.3787], ["Ga", 0.5, 0.0, 0.3787], ["Ga", 0.6667, 0.3333, 0.3787], ["Ga", 0.8333, 0.6667, 0.3787], ["Ga", 0.8333, 0.1667, 0.3787], ["N", 0.1667, 0.6667, 0.365], ["N", 0.3333, 1.0, 0.365], ["N", 0.1667, 0.1667, 0.365], ["N", 0.3333, 0.5, 0.365], ["N", 0.5, 0.8333, 0.365], ["N", 0.5, 0.3333, 0.365], ["N", 0.6667, 0.6667, 0.365], ["N", 0.8333, 1.0, 0.365], ["N", 0.6667, 0.1667, 0.365], ["N", 0.8333, 0.5, 0.365], ["N", 0.0, 0.8333, 0.365], ["N", 1.0, 0.3333, 0.365], ["H", 0.3333, 1.0, 0.3432], ["H", 0.1667, 0.1667, 0.3432], ["H", 0.3333, 0.5, 0.3432], ["H", 0.5, 0.8333, 0.3432], ["H", 0.6667, 0.6667, 0.3432], ["H", 0.6667, 0.1667, 0.3432], ["H", 0.8333, 0.5, 0.3432], ["H", 0.0, 0.8333, 0.3432], ["H", 1.0, 0.3333, 0.3432], ["Ga", 0.0035, 0.503, 0.0077], ["Ga", 0.1712, 0.8422, 0.9961], ["Ga", 0.0009, 0.008, 0.9968], ["Ga", 0.1742, 0.3411, 0.0003], ["Ga", 0.3393, 0.6693, 0.9974], ["Ga", 0.3368, 0.1715, 0.9992], ["Ga", 0.5001, 0.5006, 0.0005], ["Ga", 0.6685, 0.8353, 0.9994], ["Ga", 0.5057, 0.0045, 0.9976], ["Ga", 0.6718, 0.3368, 0.0029], ["Ga", 0.8315, 0.6696, 0.9959], ["Ga", 0.8381, 0.1703, 0.0031], ["N", 0.1722, 0.6732, 0.0118], ["N", 0.3381, 0.0026, 0.0123], ["N", 0.1684, 0.1711, 0.0131], ["N", 0.3363, 0.5064, 0.0144], ["N", 0.5015, 0.8368, 0.0124], ["N", 0.5032, 0.334, 0.0146], ["N", 0.6696, 0.6684, 0.0134], ["N", 0.8354, 0.002, 0.0142], ["N", 0.6687, 0.168, 0.0145], ["N", 0.8385, 0.5089, 0.0142], ["N", 0.0008, 0.8371, 0.011], ["N", 0.0069, 0.3385, 0.0155], ["Ga", 0.1706, 0.6707, 0.0554], ["Ga", 0.3344, 0.0005, 0.0544], ["Ga", 0.1664, 0.1664, 0.0549], ["Ga", 0.3338, 0.5012, 0.0556], ["Ga", 0.5006, 0.8342, 0.0546], ["Ga", 0.4991, 0.3329, 0.0559], ["Ga", 0.6676, 0.6671, 0.055], ["Ga", 0.834, 0.9989, 0.0555], ["Ga", 0.6655, 0.1655, 0.056], ["Ga", 0.8326, 0.5023, 0.0564], ["Ga", 0.9997, 0.8339, 0.0537], ["Ga", 0.0014, 0.3326, 0.0571], ["N", 0.0, 0.5, 0.0694], ["N", 0.1667, 0.8333, 0.0694], ["N", 0.0, 0.0, 0.0694], ["N", 0.1667, 0.3333, 0.0694], ["N", 0.3333, 0.6667, 0.0694], ["N", 0.3333, 0.1667, 0.0694], ["N", 0.5, 0.5, 0.0694], ["N", 0.6667, 0.8333, 0.0694], ["N", 0.5, 0.0, 0.0694], ["N", 0.6667, 0.3333, 0.0694], ["N", 0.8333, 0.6667, 0.0694], ["N", 0.8333, 0.1667, 0.0694], ["Ga", 0.0, 0.5, 0.1113], ["Ga", 0.1667, 0.8333, 0.1113], ["Ga", 0.0, 0.0, 0.1113], ["Ga", 0.1667, 0.3333, 0.1113], ["Ga", 0.3333, 0.6667, 0.1113], ["Ga", 0.3333, 0.1667, 0.1113], ["Ga", 0.5, 0.5, 0.1113], ["Ga", 0.6667, 0.8333, 0.1113], ["Ga", 0.5, 0.0, 0.1113], ["Ga", 0.6667, 0.3333, 0.1113], ["Ga", 0.8333, 0.6667, 0.1113], ["Ga", 0.8333, 0.1667, 0.1113], ["N", 0.1667, 0.6667, 0.1251], ["N", 0.3333, 1.0, 0.1251], ["N", 0.1667, 0.1667, 0.1251], ["N", 0.3333, 0.5, 0.1251], ["N", 0.5, 0.8333, 0.1251], ["N", 0.5, 0.3333, 0.1251], ["N", 0.6667, 0.6667, 0.1251], ["N", 0.8333, 1.0, 0.1251], ["N", 0.6667, 0.1667, 0.1251], ["N", 0.8333, 0.5, 0.1251], ["N", 0.0, 0.8333, 0.1251], ["N", 1.0, 0.3333, 0.1251], ["Ga", 0.1667, 0.6667, 0.167], ["Ga", 0.3333, 1.0, 0.167], ["Ga", 0.1667, 0.1667, 0.167], ["Ga", 0.3333, 0.5, 0.167], ["Ga", 0.5, 0.8333, 0.167], ["Ga", 0.5, 0.3333, 0.167], ["Ga", 0.6667, 0.6667, 0.167], ["Ga", 0.8333, 1.0, 0.167], ["Ga", 0.6667, 0.1667, 0.167], ["Ga", 0.8333, 0.5, 0.167], ["Ga", 0.0, 0.8333, 0.167], ["Ga", 1.0, 0.3333, 0.167], ["N", 0.0, 0.5, 0.1807], ["N", 0.1667, 0.8333, 0.1807], ["N", 0.0, 0.0, 0.1807], ["N", 0.1667, 0.3333, 0.1807], ["N", 0.3333, 0.6667, 0.1807], ["N", 0.3333, 0.1667, 0.1807], ["N", 0.5, 0.5, 0.1807], ["N", 0.6667, 0.8333, 0.1807], ["N", 0.5, 0.0, 0.1807], ["N", 0.6667, 0.3333, 0.1807], ["N", 0.8333, 0.6667, 0.1807], ["N", 0.8333, 0.1667, 0.1807], ["Ga", 0.0, 0.5, 0.2227], ["Ga", 0.1667, 0.8333, 0.2227], ["Ga", 0.0, 0.0, 0.2227], ["Ga", 0.1667, 0.3333, 0.2227], ["Ga", 0.3333, 0.6667, 0.2227], ["Ga", 0.3333, 0.1667, 0.2227], ["Ga", 0.5, 0.5, 0.2227], ["Ga", 0.6667, 0.8333, 0.2227], ["Ga", 0.5, 0.0, 0.2227], ["Ga", 0.6667, 0.3333, 0.2227], ["Ga", 0.8333, 0.6667, 0.2227], ["Ga", 0.8333, 0.1667, 0.2227], ["N", 0.1667, 0.6667, 0.2364], ["N", 0.3333, 1.0, 0.2364], ["N", 0.1667, 0.1667, 0.2364], ["N", 0.3333, 0.5, 0.2364], ["N", 0.5, 0.8333, 0.2364], ["N", 0.5, 0.3333, 0.2364], ["N", 0.6667, 0.6667, 0.2364], ["N", 0.8333, 1.0, 0.2364], ["N", 0.6667, 0.1667, 0.2364], ["N", 0.8333, 0.5, 0.2364], ["N", 0.0, 0.8333, 0.2364], ["N", 1.0, 0.3333, 0.2364], ["H", 0.3333, 1.0, 0.2583], ["H", 0.1667, 0.1667, 0.2583], ["H", 0.3333, 0.5, 0.2583], ["H", 0.5, 0.8333, 0.2583], ["H", 0.6667, 0.6667, 0.2583], ["H", 0.6667, 0.1667, 0.2583], ["H", 0.8333, 0.5, 0.2583], ["H", 0.0, 0.8333, 0.2583], ["H", 1.0, 0.3333, 0.2583], ["O", 0.3364, 0.6826, 0.6405], ["N", 0.2127, 0.8336, 0.7407], ["O", 0.0353, 0.2906, 0.7776], ["O", 0.913, 0.6088, 0.6326], ["O", 0.2589, 0.4374, 0.8508], ["N", 0.1051, 0.6414, 0.9051], ["Pr", 0.7847, 0.7449, 0.6674], ["Hf", 0.7002, 0.1963, 0.9395], ["N", 0.9799, 0.1835, 0.7185], ["Hf", 0.6846, 0.1857, 0.678], ["O", 0.372, 0.6667, 0.6967], ["N", 0.8139, 0.6529, 0.9527], ["Hf", 0.0178, 0.2242, 0.935], ["O", 0.4548, 0.0727, 0.7584], ["N", 0.1761, 0.8479, 0.955], ["N", 0.417, 0.554, 0.7769], ["O", 0.0066, 0.8462, 0.9093], ["Hf", 0.8298, 0.8528, 0.9364], ["O", 0.1711, 0.8555, 0.6392], ["Hf", 0.0356, 0.8514, 0.7281], ["Pr", 0.4725, 0.3579, 0.6817], ["O", 0.1459, 0.0713, 0.8469], ["O", 0.7803, 0.3715, 0.7668], ["Hf", 0.4547, 0.5908, 0.7295], ["Pr", 0.5011, 0.5477, 0.861], ["Hf", 0.1638, 0.2387, 0.87], ["O", 0.3482, 0.6657, 0.9574], ["Pr", 0.8693, 0.0971, 0.8065], ["O", 0.3007, 0.4079, 0.7013], ["N", 0.9951, 0.0248, 0.9556], ["Hf", 0.8621, 0.773, 0.7921], ["O", 0.3213, 0.1608, 0.9605], ["O", 0.9692, 0.1729, 0.8562], ["O", 0.9031, 0.7025, 0.7573], ["O", 0.5254, 0.5082, 0.9076], ["O", 0.4277, 0.0665, 0.8454], ["O", 0.7618, 0.2298, 0.8171], ["N", 0.82, 0.3437, 0.7033], ["O", 0.5138, 0.9566, 0.8012], ["Pr", 0.1646, 0.204, 0.7484], ["Pr", 0.8186, 0.4636, 0.8261], ["Hf", 0.6397, 0.1845, 0.7827], ["N", 0.9893, 0.678, 0.7012], ["O", 0.6824, 0.8367, 0.9607], ["O", 0.4984, 0.9904, 0.6397], ["Pr", 0.3729, 0.8449, 0.9211], ["O", 0.5148, 0.7935, 0.7473], ["Hf", 0.7872, 0.0626, 0.8803], ["O", 0.4848, 0.7238, 0.8344], ["O", 0.3863, 0.6467, 0.8989], ["O", 0.6562, 0.3859, 0.8611], ["O", 0.99, 0.9682, 0.7673], ["O", 0.29, 0.2742, 0.7952], ["Hf", 0.2768, 0.4979, 0.6642], ["Hf", 0.322, 0.1477, 0.8217], ["O", 0.3039, 0.7856, 0.8645], ["O", 0.2961, 0.7109, 0.7927], ["Hf", 0.3141, 0.8855, 0.7792], ["Hf", 0.5059, 0.2081, 0.8784], ["O", 0.7797, 0.9019, 0.8995], ["Hf", 0.4959, 0.917, 0.8457], ["O", 0.7461, 0.3076, 0.6407], ["O", 0.9153, 0.9016, 0.7027], ["O", 0.9601, 0.959, 0.6413], ["N", 0.5058, 0.4197, 0.7389], ["O", 0.862, 0.2084, 0.965], ["O", 0.6409, 0.6914, 0.7116], ["Hf", 0.4984, 0.4249, 0.7812], ["O", 0.3783, 0.2809, 0.8616], ["Pr", 0.7588, 0.944, 0.7313], ["O", 0.9389, 0.7381, 0.8277], ["Pr", 0.7559, 0.5048, 0.7307], ["O", 0.0599, 0.5275, 0.8416], ["N", 0.444, 0.492, 0.6461], ["O", 0.1002, 0.5337, 0.6743], ["Pr", 0.1941, 0.479, 0.8036], ["N", 0.4973, 0.1551, 0.6877], ["O", 0.1732, 0.3683, 0.9607], ["Hf", 0.5126, 0.7567, 0.7899], ["O", 0.7612, 0.1204, 0.7614], ["O", 0.5944, 0.2786, 0.917], ["O", 0.2243, 0.9518, 0.8059], ["O", 0.1324, 0.3207, 0.6429], ["O", 0.3188, 0.1676, 0.6433], ["Hf", 0.1887, 0.5685, 0.8763], ["N", 0.8527, 0.2114, 0.9114], ["Hf", 0.3515, 0.5134, 0.9339], ["Pr", 0.0725, 0.1227, 0.6767], ["O", 0.7304, 0.8522, 0.7896], ["O", 0.6997, 0.9766, 0.8427], ["O", 0.3266, 0.8725, 0.6884], ["O", 0.6894, 0.5726, 0.7987], ["O", 0.1055, 0.5089, 0.7374], ["Hf", 0.3364, 0.0027, 0.6563], ["O", 0.5767, 0.0306, 0.8862], ["O", 0.1703, 0.393, 0.9049], ["O", 0.649, 0.9967, 0.692], ["O", 0.5393, 0.0226, 0.9573], ["N", 0.6455, 0.8237, 0.6444], ["Hf", 0.9307, 0.3114, 0.7388], ["O", 0.1247, 0.1484, 0.9086], ["N", 0.4797, 0.4755, 0.9614], ["O", 0.3136, 0.0302, 0.9016], ["N", 0.2077, 0.0635, 0.7121], ["Hf", 0.0128, 0.7028, 0.9327], ["Hf", 0.9075, 0.5131, 0.6712], ["Hf", 0.3644, 0.025, 0.7196], ["O", 0.5246, 0.2683, 0.8023], ["Hf", 0.1754, 0.6693, 0.7101], ["O", 0.7052, 0.355, 0.9639], ["Pr", 0.127, 0.8516, 0.8611], ["Hf", 0.6233, 0.4643, 0.9391], ["O", 0.7159, 0.5074, 0.6795], ["Hf", 0.1887, 0.0324, 0.9334], ["Hf", 0.4996, 0.8307, 0.6668]]}, "definitions": "The barrier for holes is the channel's valence edge less the insulator's, and that for electrons is the insulator's conduction edge less the channel's. By our own rule, the glass's valence edge passes over one filled level for every 20 anions, which in oxides usually puts it 0.2 to 0.7 eV under the highest, and with nitrogen can put it further. Its conduction edge passes over up to as many empty levels that are spread over fewer than ten atoms.", "run_times": ["r²SCAN and HSE06 on the channel's crystal in our DFT code (4 atoms): 11 s on 16 vCPUs (Intel Xeon).", "melt, quench and vibrations of the glass with PET-MAD, 6 runs (99 atoms): 1,140 to 2,094 s each on 4 vCPUs (AMD EPYC).", "r²SCAN relaxation of the glass in our DFT code, 6 runs (99 atoms): 372 to 2,783 s each on 16 vCPUs (Intel Xeon).", "levels of the glass in our DFT code, once with HSE06 and twice with dielectric-dependent PBE0, 6 runs (99 atoms): 590 to 919 s each on 16 vCPUs (Intel Xeon).", "melt and quench of the insulator on the channel with PET-MAD, 10 runs (283 atoms): 913 to 1,667 s each on 16 vCPUs (AMD EPYC, Intel Xeon).", "r²SCAN relaxation of the stack in our DFT code, 10 runs (373 atoms): 559 to 2,962 s each on 16 vCPUs (Intel Xeon)."]}